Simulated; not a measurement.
{"property": "capture of carriers at a defect's level", "host": "monoclinic HfO₂", "formula": "HfO2", "space_group": "P2_1/c", "defect": "Mg on a site of Hf next to an interstitial H", "symbol": "Mg_Hf–H_i", "level": "(0/-1)", "series": ["Capture at the levels of Mg_Hf–H_i in monoclinic HfO₂", "Capture at the (0/-1) level of Mg_Hf in monoclinic HfO₂, alone and with a neighbouring defect", "Capture at the (0/-1) level of H_i in monoclinic HfO₂, alone and with a neighbouring defect"], "method": "Every value is calculated by DFT, and not measured, in our plane-wave PAW DFT code. Each is under its method's name: the screened hybrid HSE06; DD-r²SCAN, which is r²SCAN with a share of 1/ε∞ = 0.22 of unscreened exact exchange; the middle-range hybrid HISS; or plain r²SCAN, whose gap is too narrow. The cell has 144 sites, on r²SCAN's lattice, with one mean-value k-point and smooth cutoffs centred on 510 eV (HSE06 and HISS) and 540 eV (DD-r²SCAN and r²SCAN). Each charge's start came from a search of many sites, shapes and spins in r²SCAN and HSE06, on an earlier build. HSE06 relaxed those starts. To find two states that a downhill path joins, one charge's structure is then given the other charge and relaxed. Each method relaxed both states at those spins, and followed each along the line through the minima, with closed shells kept unpolarised. Lower electronic states were searched for at both minima's structures, and not at the other points. The points take a looser SCF tolerance than the default, which moved a test's energy by under 0.2 meV. Where the carrier leaves its orbital on the defect, the difference of the two curves is extended as a straight line. Levels have Kumagai and Oba's correction (Phys. Rev. B 89, 195205), and count from that method's own band edges. The ions beyond the cell are added, as a second vibration that a point charge displaces, to the relaxation energies, Huang–Rhys factors, light, barriers and cross-sections. Cross-sections follow Alkauskas, Yan and Van de Walle (Phys. Rev. B 90, 075202), on each method's anharmonic curves. All take HSE06's electron–phonon coupling with the bands within 26 meV of the edge, uncorrected for the cell's charge, and a point charge's Sommerfeld factor at HSE06's harmonic mean mass. That analysis is by our own code. There is no spin–orbit coupling, dispersion term, vibrational entropy or narrowing of the gap by vibrations.", "lab_check": {"result": "This kind missed most of the marks that were set before it was compared with measurements. Only its levels passed. The figures are HSE06's, mostly for Si, Ge and GaN, and no gate oxide or silicon nitride was checked.", "levels": "Passed in HSE06 and DD-r²SCAN, and missed in the other two. 55 of 57 were found, and missed by 0.13 eV on average (10% of the gap), and by up to 0.67. DD-r²SCAN's missed by 0.13, HISS's by 0.18 and r²SCAN's by 0.28. Differences within a host missed by 0.14 eV, which is 90% of their mean size, though those over 0.2 eV had the right sign in 93% of pairs. The only three in oxides (Ga₂O₃ and ZnO) were all about 0.4 eV too shallow (34 to 71% of their depth). HSE06's gaps of GaN and AlN are 8% too narrow, and the other hybrids' 5 to 16% too wide. Oxides' gaps may be further off.", "relaxation_energies": "Missed. 20 were too large by 0.17 eV on average (53% of the measured mean), as an offset and not a factor, and the other hybrids' were larger still. In GaN about 0.07 eV of that comes from how the measured ones are defined. Changes within a host were good to 28%, and those over 0.1 eV had the right sign in 96% of pairs. Ten phonon energies were 37% too low, largely as they leave out the ions beyond the cell.", "light": "Missed. All 16 energies were too low, by 0.45 eV on average (17%; DD-r²SCAN's missed by 12% and HISS's by 11%) and by up to 1.3 in ZnO, though changes over 0.2 eV within a host all had the right sign. Ten widths in GaN were within 11% on average, but their order was unreliable.", "cross_sections": "Missed badly. 30 of 44 got a value. The 16 that release under three times their relaxation energy were off by a median factor of 10, and by up to 10⁵. The other 14 were off by a median factor of about 6,000, and by up to 10¹⁰ or more, nearly all too low, as were all 7 at attractive centres.", "barriers": "Missed. The cross-sections' own had a value for only 11, which missed by 0.02 eV on average, or as much as their size. Of the 16 classical barriers on the curves, 8 were under 0.1 eV, and the rest were 0.12 to 2.3 eV. So a high barrier or a small cross-section here doesn't show that the real capture is slow."}, "known_error": "A random sample, of 69 levels of 25 defects, was repeated in HSE06 in a cell about twice as large, at one k-point. In gaps over 2 eV the levels moved by 0.3% of the gap on average, the relaxation energies by 1.5% of their mean and the barriers by 5% of theirs. In narrower gaps those were 1.3%, 7% and 27%, the last mostly in a few cases. Cross-sections typically moved under twofold, but at worst by over 10⁵ (in Ge). By the later, fuller set of those repeats, about one in nine distances between the minima, and one in seven Huang–Rhys factors, moved by 10% or more. Searching 26 crossings in all coordinates changed their barriers by about 20% of their mean, and lowered 5 by over 0.1 eV. In a small cell, VASP's HSE06 repeated 172 sums of the two relaxation energies to 0.3% of their mean in the wider gaps, and to 0.5% in the narrower. In one more it ended in another electronic state, and was 55% higher. A barrier that rests on an extended curve is rough. Searching 61 defects again, with three times the random moves, found a lower state at 7 of their 183 stable charges (4%).", "definitions": "Q is the mass-weighted distance along the straight line from the higher charge's minimum (x = 0) to the lower's (x = 1). A charge's relaxation energy is its energy at the other's structure above its own minimum. Its phonon energy is from the cell's curvature along Q about that minimum, and its Huang–Rhys factor counts the phonons in its relaxation. A barrier on the curves is the least classical energy at which the two states meet, with the carrier at its band's edge. Tunnelling or a crossing off the line can make a real activation energy far lower, and a repulsive centre's field adds to it. Marcus's is (released − λ)²/4λ, for the mean relaxation energy λ, where the two are within twofold. A capture is inverted if it releases more than the final charge's relaxation energy. Light's energies are vertical ones, between the level and that band's edge. They're given where they lie in the gap and both charges keep the carrier on the defect, and don't show that it glows. A width is at half height, for a Gaussian. It takes one vibration along the line for all those in the cell, and so is narrower than they would give wherever soft and stiff ones both take part. A cross-section is for direct capture by many phonons alone, into one final structure, and is the coefficient over √(3kT/m), with the density-of-states mass. It leaves out capture through excited or hydrogen-like states, other vibrations, Auger capture and light, so a real one can be far larger. The carrier is taken to be in its band, though many oxides trap holes by themselves. A host's atom between the sites, with an empty site beside it, has sometimes just swung aside by about 1 Å, with its bonds whole. A small v is a vacancy.", "notes_with_values_in_HSE06_unless_they_name_another_method": ["In this host HSE06 traps a hole with no defect, about 0.11 eV from its band's edge. So a defect binds one only by as much as its level is deeper than that.", "Some of these results are doubtful; see the notes after them."], "band_gap_eV": {"HSE06": 5.72, "DD-r²SCAN": 6.58, "HISS": 6.58, "r²SCAN": 4.59}, "level_above_valence_band_eV": {"HSE06": 0.72, "DD-r²SCAN": 1.18, "HISS": 1.22, "r²SCAN": 0.08}, "distance_between_the_minima_u½Å": {"HSE06": 3.51, "DD-r²SCAN": 3.64, "HISS": 3.76, "r²SCAN": 2.98}, "longest_move_of_an_atom_Å": {"HSE06": 0.28, "DD-r²SCAN": 0.24, "HISS": 0.23, "r²SCAN": 0.23}, "part_of_each_relaxation_energy_from_ions_beyond_the_cell_eV": 0.28, "states": [{"charge": 0, "net_spin_μB": 1, "structure_in_HSE06": "One Mg lies on a 7-fold site of Hf, with 7 O at 2.03 to 2.56 Å and 1 H at 2.09 Å. One H lies between the sites, with 1 O at 0.99 Å. Those two atoms are 2.09 Å apart.", "relaxation_is_a_rough_one_from_an_extended_curve_in": "HSE06, DD-r²SCAN, HISS and r²SCAN", "relaxation_energy_eV": {"HSE06": 1.31, "DD-r²SCAN": 1.28, "HISS": 1.5, "r²SCAN": 0.96}, "phonon_energy_meV": {"HSE06": 28, "DD-r²SCAN": 28, "HISS": 28, "r²SCAN": 22}, "Huang_Rhys_factor": {"HSE06": 40.0, "DD-r²SCAN": 39.0, "HISS": 46.0, "r²SCAN": 34.0}}, {"charge": -1, "net_spin_μB": 0, "structure_in_HSE06": "One Mg lies on a 7-fold site of Hf, with 7 O at 2.07 to 2.50 Å and 1 H at 2.09 Å. One H lies between the sites, with 1 O at 0.99 Å. Those two atoms are 2.09 Å apart.", "relaxation_energy_eV": {"HSE06": 1.63, "DD-r²SCAN": 1.66, "HISS": 1.73, "r²SCAN": 1.26}, "phonon_energy_meV": {"HSE06": 31, "DD-r²SCAN": 31, "HISS": 31, "r²SCAN": 31}, "Huang_Rhys_factor": {"HSE06": 47.0, "DD-r²SCAN": 48.0, "HISS": 50.0, "r²SCAN": 35.0}}], "electron_capture": {"reaction": "Mg_Hf–H_i(0) + e⁻ → Mg_Hf–H_i(-1)", "centre": "neutral", "energy_released_eV": {"HSE06": 5.0, "DD-r²SCAN": 5.4, "HISS": 5.36, "r²SCAN": 4.51}, "Marcus's_barrier_eV": {"HSE06": 2.12, "DD-r²SCAN": "over 2.5", "HISS": 2.17, "r²SCAN": "over 2.5"}, "emitted_light_eV": {"HSE06": 3.37, "DD-r²SCAN": 3.74, "HISS": 3.63, "r²SCAN": 3.24}, "its_width_at_0_K_eV": {"HSE06": 0.62, "DD-r²SCAN": 0.6, "HISS": 0.6, "r²SCAN": 0.6}, "doubts_on_the_cross_section": "In HSE06 the capture releases over three times its relaxation energy, where one vibration gives far too little, and other routes usually take over.", "direct_multiphonon_cross_section_at_300_K_cm²": {"HSE06": "under 1e-24", "DD-r²SCAN": "under 1e-24", "HISS": "under 1e-24", "r²SCAN": "under 1e-24"}, "in_HSE06": {"coupling_eV_per_u½Å": 0.0047, "coupling_taken_at": "Mg_Hf–H_i(0)", "Sommerfeld_factor_at_300_K": 1.0}}, "hole_capture": {"reaction": "Mg_Hf–H_i(-1) + h⁺ → Mg_Hf–H_i(0)", "centre": "attractive", "energy_released_eV": {"HSE06": 0.72, "DD-r²SCAN": 1.18, "HISS": 1.22, "r²SCAN": 0.08}, "barrier_rests_on_an_extended_curve_in": "HSE06, DD-r²SCAN, HISS and r²SCAN", "barrier_on_the_curves_eV": {"HSE06": 0.07, "DD-r²SCAN": 0.0, "HISS": 0.02}, "Marcus's_barrier_eV": {"HSE06": 0.1, "DD-r²SCAN": 0.01, "HISS": 0.02, "r²SCAN": 0.24}, "absorbed_light_that_frees_the_carrier_eV": {"HSE06": 2.35, "DD-r²SCAN": 2.84, "HISS": 2.95, "r²SCAN": 1.34}, "doubts_on_the_cross_section": "A value over 1.4e-14 cm² passes what s-wave scattering allows at 300 K, so it only shows that the capture is very fast.", "direct_multiphonon_cross_section_at_300_K_cm²": {"HSE06": 3.6e-14, "DD-r²SCAN": 6.2e-13, "HISS": 3.5e-13, "r²SCAN": 1.3e-16}, "its_range_among_the_hybrids_in_decades": 1.2, "in_HSE06": {"coupling_eV_per_u½Å": 0.03, "coupling_taken_at": "Mg_Hf–H_i(0)", "Sommerfeld_factor_at_300_K": 15.0, "coefficient_at_300_K_cm³_per_s": 2.4e-07, "cross_section_cm²": {"150 K": 3e-14, "450 K": 3.9e-14}, "its_activation_energy_near_300_K_eV": 0.01}}, "agreement_between_methods": {"the_level_lies": {"in the gap's lower half": "HSE06, DD-r²SCAN, HISS and r²SCAN"}, "the_lower_barrier_on_the_curves_is": {"the hole's": "HSE06, DD-r²SCAN, HISS and r²SCAN"}, "the_electron's_capture_is": {"inverted": "HSE06, DD-r²SCAN, HISS and r²SCAN"}, "the_hole's_capture_is": {"not inverted": "HSE06, DD-r²SCAN, HISS and r²SCAN"}, "range_of_λ_among_the_hybrids_as_percent_of_its_mean": 10}, "atoms_in_HSE06": {"orbital_that_takes_the_carrier": "By Löwdin's projections at x = 0.5 and one k-point, which can make like atoms differ, it has 53% on O8 (mostly p) and 21% on O10 (mostly p), and 7% on the half of the atoms that is furthest from the defect.", "bonds_and_near_distances_that_change_most_Å_from_0_to_-1": ["O8–Mg1 2.556 → 2.128", "O8–O10 2.34 → 2.75", "O6–Mg1 2.306 → 2.497", "O3–Mg1 2.031 → 2.162", "Hf3–O12 2.159 → 2.287", "O11–Hf2 2.200 → 2.305", "Hf2–O8 2.097 → 1.994"], "columns": "atom | place at x = 0, in Å from the defect's middle | move to x = 1, in Å | moments at x = 0 and 1, in μB | Bader charges likewise", "nearest_atoms": ["H1 | -0.95 0.35 0.26 | 0.01 -0.01 0.12 | 0.00 0.00 | 0.61 0.61", "Mg1 | 0.95 -0.35 -0.26 | -0.08 0.03 -0.18 | 0.01 0.00 | 1.77 1.77", "O1 | -0.50 1.22 0.37 | -0.02 0.00 0.08 | 0.01 0.00 | -1.39 -1.38", "O3 | 1.46 -1.68 1.19 | -0.01 0.03 -0.03 | 0.00 0.00 | -1.44 -1.43", "O4 | 1.88 -1.77 -1.48 | 0.01 0.00 -0.02 | 0.00 0.00 | -1.43 -1.44", "O5 | 2.27 0.96 -1.29 | 0.12 -0.01 0.01 | 0.03 0.00 | -1.44 -1.45", "Hf1 | -2.21 2.48 0.16 | 0.00 0.00 0.01 | 0.00 0.00 | 2.76 2.75", "O8 | 0.03 0.46 -2.50 | 0.00 0.02 0.28 | 0.66 0.00 | -0.92 -1.38", "Hf2 | -1.76 -0.64 -2.46 | 0.10 0.06 0.05 | 0.01 0.00 | 2.76 2.76", "Hf3 | 1.27 2.06 -2.88 | -0.09 -0.10 0.02 | 0.00 0.00 | 2.77 2.76", "O10 | 0.39 1.26 -4.67 | 0.07 0.10 -0.12 | 0.22 0.00 | -1.24 -1.36"]}, "curves_in_HSE06": {"columns": "x | Q in u½Å | the cell's energy in eV above its own minimum, of Mg_Hf–H_i(0) | of Mg_Hf–H_i(-1). Brackets mark a point that the curve leaves out, as one charge's electrons are changing their state there or before it, and a dash one that wasn't obtained.", "points": ["-1.34 | -4.70 | 2.631 | 7.834", "-1.02 | -3.57 | 1.424 | 5.735", "-0.69 | -2.43 | 0.622 | 3.956", "-0.37 | -1.29 | 0.165 | 2.539", "0.00 | 0.00 | 0.000 | 1.345", "0.25 | 0.88 | 0.067 | 0.757", "0.50 | 1.75 | 0.248 | 0.339", "0.75 | 2.63 | (0.479) | 0.086", "1.00 | 3.51 | (0.575) | 0.000", "1.32 | 4.63 | (0.734) | 0.151", "1.63 | 5.73 | (1.192) | 0.626", "1.92 | 6.75 | (1.984) | 1.439", "2.20 | 7.71 | (3.176) | 2.653"]}, "host_crystal": {"primitive_cell_Å": ["5.1136 0.0000 -0.0068", "0.0000 5.1816 0.0000", "-0.8647 0.0000 5.2237"], "supercell_matrix": [[-1, 2, -1], [1, 2, 1], [2, -1, -1]], "nearest_image_Å": 12.4, "means_over_directions_in_r²SCAN": {"optical_permittivity": 4.55, "static_permittivity": 17.6, "mean_longitudinal_optical_phonon_meV": 83}, "masses_of_one_band_and_valley_in_HSE06": {"electron": {"density_of_states": 1.6, "harmonic_mean": 1.3}, "hole": {"density_of_states": 3.1, "harmonic_mean": 2.7}}}, "notes_on_the_results": {"notes_with_values_in_HSE06_unless_they_name_another_method": ["Mg_Hf–H_i(0) is never the lowest charge (a negative U), by at least 0.36 eV: +1 and -1 are equal at 1.08 eV from the valence band's edge."]}, "run_times": ["HSE06 relaxation and search for lower electronic states in our DFT code, 3 runs (145 atoms): 29 to 34 s each on one H100.", "HSE06 in our DFT code: both charges' relaxations, the points of both curves, and the searches for lower electronic states (145 atoms): 374 s on one H100.", "HSE06 relaxation of the perfect supercell, and band edges in the primitive cell, in our DFT code (144 atoms): 19 s on one H200.", "HSE06 electron–phonon couplings with the band edges in our DFT code (145 atoms): 132 s on one H100.", "DD-r²SCAN in our DFT code: both charges' relaxations, the points of both curves, and the searches for lower electronic states (145 atoms): 336 s on one H100.", "DD-r²SCAN relaxation of the perfect supercell, and band edges in the primitive cell, in our DFT code (144 atoms): 17 s on one H200.", "HISS in our DFT code: both charges' relaxations, the points of both curves, and the searches for lower electronic states (145 atoms): 344 s on one H100.", "HISS relaxation of the perfect supercell, and band edges in the primitive cell, in our DFT code (144 atoms): 49 s on one H200.", "r²SCAN in our DFT code: both charges' relaxations, the points of both curves, and the searches for lower electronic states (145 atoms): 1,310 s on 32 vCPUs (AMD EPYC 9755).", "r²SCAN relaxation of the perfect supercell, and band edges in the primitive cell, in our DFT code (144 atoms): 20 s on 32 vCPUs (AMD EPYC)."]}